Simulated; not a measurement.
{"formula": "K2AgCu2Cl6", "space_group": "C2/m", "property": "electric field gradients and quadrupole couplings", "method": {"name": "r²SCAN+U+rVV10 (U = 3 eV on Cu)", "program": "dft", "known_error": "In our tests on 74 crystals, none a known magnet or with a U, 83 quadrupole couplings lay typically 10% from the measured ones, but small ones can be far off, and in four salts with nearly degenerate d orbitals Fe's Mössbauer splittings were mostly 1.6 to 3 times too large."}, "notes": ["The gradients are for atoms at rest. Vzz is the tensor's principal value of largest size. A coupling is the size of eQVzz/h, for the isotope's tabulated quadrupole moment Q (Stone, IAEA, INDC(NDS)-0833, 2021). A site's number counts its element's sites in the structure's order."], "caution": "Some of these results are doubtful; see the notes after them.", "structure": {"cell": {"a": 12.971, "b": 6.902, "c": 6.859, "beta": 117.29}, "sites": [["K", "4i", 0.2312, 0, 0.6959], ["Ag", "2a", 0, 0, 0], ["Cu", "4i", 0.4411, 0, 0.2855], ["Cl", "4i", 0.2531, 0, 0.1665], ["Cl", "8j", 0.0523, 0.2508, 0.2953]], "relaxed_in": "r²SCAN+U+rVV10 (U = 3 eV on Cu)", "starting_structure": "a calculated one from the Alexandria database"}, "values": {"sites": {"K": {"Vzz_1e21_V_per_m2": -0.66, "asymmetry": 0.41, "isotope": "39K", "quadrupole_coupling_size_MHz": 0.964, "highest_NQR_line_MHz": 0.496}, "Ag": {"Vzz_1e21_V_per_m2": 0.88, "asymmetry": 0.98}, "Cu": {"Vzz_1e21_V_per_m2": 7.28, "asymmetry": 0.56, "Vzz_axis": "at 78° to its shortest bond (to Cl)", "isotope": "63Cu", "quadrupole_coupling_size_MHz": 38.7, "highest_NQR_line_MHz": 20.3}, "Cl1": {"Vzz_1e21_V_per_m2": 9.54, "asymmetry": 0.04, "isotope": "35Cl", "quadrupole_coupling_size_MHz": 18.9, "highest_NQR_line_MHz": 9.43}, "Cl2": {"Vzz_1e21_V_per_m2": 14.2, "asymmetry": 0.47, "isotope": "35Cl", "quadrupole_coupling_size_MHz": 28.1, "highest_NQR_line_MHz": 14.6}}}, "ground_state": {"method": "r²SCAN+U+rVV10", "program": "dft", "energy_above_hull_meV_per_atom": 58, "magnetic_order": "none"}, "notes_on_the_results": {"notes": ["By Löwdin's projections, Cu's d orbitals hold 9.79 electrons, and dxy + dx²−y² − (dxz + dyz)/2 − dz² is −0.09, with z along the axis of Vzz. These counts move charge from anions to cations, so they compare only between sites with like neighbours, and to about 0.03 electron. A positive imbalance makes Vzz more positive, but uneven p orbitals, which aren't counted, often outweigh it.", "At K, Ag, Cl1 and Cl2, a coarser mesh of k-points may change the gradient by up to a quarter, or by 0.04 × 10²¹ V/m² where it is small.", "Where the asymmetry is near 1, Vzz's sign and axis say little.", "The remaining notes are on the crystal's structure and ground state.", "The ground state's Fermi level lies about 0.4 eV below a gap of about 2.5 eV, with 1 hole between them for every 11 atoms.", "The crystal comes out as a metal with its U, which suits insulators: a U favours moments, and an order of charges or orbitals that would open a gap can be missed."]}, "run_times": {"this_property": ["r²SCAN+U+rVV10 single point with electric field gradients, 2 runs (11 atoms): 16 s (336 k-points) and 36 s (720 k-points) on 16 vCPUs (Intel Xeon).", "r²SCAN+U+rVV10 single point (11 atoms, 336 k-points): 16 s on 16 vCPUs (AMD EPYC).", "Together these used 18 vCPU-minutes."]}}